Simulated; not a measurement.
{"formula": "Cr6CN", "space_group": "P-1", "property": "plasma frequency and Fermi velocity", "method": {"name": "r²SCAN", "program": "The DFT code and BoltzTraP2 26.3.1", "known_error": "In our tests on 28 metals, its plasma frequencies missed the measured ones by 13% in the median and were mostly too high, most of all in the magnets Fe and FeSn, at 1.7 and 2.6 times the measured."}, "notes": ["BoltzTraP2 interpolated the bands from 1634 irreducible k-points. The sums over the Fermi surface are at 300 K, without spin–orbit coupling. The plasma frequency is Drude's, unscreened. All electrons are taken to have one mean free path λ, which isn't calculated. Correlations that make electrons heavier are left out.", "These are the figures of the magnetic order that is given, and can change much with that order.", "The remaining notes are on the crystal's structure and ground state.", "A non-collinear magnetic order, of which none was calculated, may be lower.", "r²SCAN can give a metal moments that are too large, or that the real one lacks, and can choose the wrong order.", "r²SCAN puts the magnetic metals Cr, Fe and Co too low in energy beside many of their compounds, so this crystal's energy above the hull may be too high."], "caution": "Some of these results are doubtful; see the notes after them.", "values": {"plasma_frequency_eV": 0.71, "rms_fermi_velocity_1e5_m_per_s": 1.14, "resistivity_times_mean_free_path_1e-16_ohm_m2": 132, "lowest_plasma_frequency_eV": 0.62, "highest_plasma_frequency_eV": 0.81, "resistivity_times_mean_free_path_along_best_axis_1e-16_ohm_m2": 116, "resistivity_times_mean_free_path_along_worst_axis_1e-16_ohm_m2": 154}, "structure": {"cell": {"a": 4.634, "b": 4.842, "c": 5.177, "alpha": 66.2, "beta": 65.65, "gamma": 61.85}, "sites": [["Cr", "2i", 0.0397, 0.7534, 0.7403], ["Cr", "2i", 0.2826, 0.5924, 0.2113], ["Cr", "2i", 0.4011, 0.1034, 0.7175], ["C", "1a", 0, 0, 0], ["N", "1h", 0.5, 0.5, 0.5]], "relaxed_in": "r²SCAN", "starting_structure": "a calculated one from the Alexandria database"}, "ground_state": {"method": "r²SCAN", "program": "dft", "energy_above_hull_meV_per_atom": 151, "magnetic_order": "antiferromagnetic"}, "notes_on_the_results": {"notes": ["The plasma frequency is 0.81 eV at 7° from [01−1], 0.70 at 20° from the normal to the bc plane and 0.62 at 3° from [111], with a root mean square of 0.71. On their own k-mesh, these sums have 0.17 states per eV and atom at the Fermi level.", "The resistivity times λ is 116 × 10⁻¹⁶ Ω m² at 12° from [10−1], 132 at 19° from [1−10] and 154 at 8° from [110], with a harmonic mean of 132.", "In this method it has few carriers, whose number rests on a slight overlap of the bands, so these figures are only rough.", "The remaining notes are on the crystal's structure and ground state.", "The crystal's relaxation began in space group R-3 with 8 atoms in the primitive cell, and didn't keep that symmetry."]}, "run_times": {"this_property": ["r²SCAN single point with band energies, 8 runs (16 atoms, 495 k-points, spin-polarised): from 51 s (bands at 211 k-points) to 70 s (bands at 320 k-points) on 16 vCPUs (AMD EPYC), summing to 8.3 min.", "BoltzTraP2, band interpolation and Boltzmann transport, 3 runs (16 atoms): from 4 s (14 bands, 211 irreducible k-points) to 13 s (16 bands, 1,634 irreducible k-points) on 4 vCPUs (AMD EPYC), summing to 23 s.", "Together these used 2.2 vCPU-hours."]}}